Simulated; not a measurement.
{"formula": "Ga2SeO6", "space_group": "P4_2/mnm", "property": "Bader charges", "method": {"name": "r²SCAN, with Bader's analysis of the density", "program": "our DFT code", "known_error": "In our tests on over 100 crystals, our DFT code's and VASP's mean charges of an element differed by 0.01 e in the median, and by about 0.3 e at most, in perchlorates, where our DFT code's match a calculation with all the electrons."}, "notes": ["A Bader charge is not an oxidation state: in a salt it's usually smaller, and in an alloy it also counts how the atoms share the space.", "Our own script averages the atoms' charges, and gives any maximum of the density on a bond between two like atoms of a non-metal or metalloid to those atoms."], "values": {"mean_charges_e": {"Ga": 2.07, "Se": 2.96, "O": -1.18}, "mean_basin_volumes_Å3": {"Ga": 6.8, "Se": 6.3, "O": 11.1}}, "structure": {"cell": {"a": 4.462, "c": 8.696}, "sites": [["Ga", "4e", 0, 0, 0.3349], ["Se", "2a", 0, 0, 0], ["O", "4f", 0.2893, 0.2893, 0], ["O", "8j", 0.3122, 0.3122, 0.3443]], "relaxed_in": "r²SCAN", "starting_structure": "a calculated one from the Open Quantum Materials Database"}, "ground_state": {"method": "r²SCAN", "program": "our DFT code", "energy_above_hull_meV_per_atom": 60, "magnetic_order": "none"}, "notes_on_the_results": {"notes": ["The remaining notes are on the crystal's structure and ground state.", "At its size, the gap in r²SCAN is typically 20 to 40% too narrow, by our tests, and can be under half the real one."]}, "run_times": {"this_property": ["Our DFT code, r²SCAN single point with Bader charges (18 atoms, 216 k-points): 20 s on 4 vCPUs (AMD EPYC)."]}}